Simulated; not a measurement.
{"formula": "C20H11N3", "space_group": "P-1", "property": "Bader charges", "method": {"name": "r²SCAN+rVV10, with Bader's analysis of the density", "program": "our DFT code", "known_error": "In our tests on over 100 crystals, our DFT code's and VASP's mean charges of an element differed by 0.01 e in the median, and by about 0.3 e at most, in perchlorates, where our DFT code's match a calculation with all the electrons."}, "notes": ["Sites are numbered by element in the order of the structure's list, and are given only where an element's atoms differ by 0.05 e or more.", "A Bader charge is not an oxidation state: in a salt it's usually smaller, and in an alloy it also counts how the atoms share the space.", "Our own script averages the atoms' charges, and gives any maximum of the density on a bond between two like atoms of a non-metal or metalloid to those atoms."], "caution": "The crystal's structure or ground state is in some doubt; see the notes after the results.", "values": {"mean_charges_e": {"C": 0.14, "H": 0.1, "N": -1.3}, "charges_of_unlike_sites_e": {"C1": 0.95, "C2": 0.02, "C3": 0.0, "C4": 0.21, "C5": -0.04, "C6": -0.04, "C7": 0.04, "C8": 0.43, "C9": 0.44, "C10": 0.02, "C11": -0.03, "C12": -0.01, "C13": 0.95, "C14": -0.03, "C15": -0.02, "C16": 0.0, "C17": -0.04, "C18": 0.0, "C19": -0.05, "C20": -0.03, "H1": 0.07, "H2": 0.06, "H3": 0.5, "H4": 0.05, "H5": 0.06, "H6": 0.06, "H7": 0.06, "H8": 0.05, "H9": 0.09, "H10": 0.04, "H11": 0.08, "N1": -1.29, "N2": -1.34, "N3": -1.26}, "mean_basin_volumes_Å3": {"C": 10.1, "H": 6.1, "N": 20.1}}, "structure": {"cell": {"a": 7.316, "b": 9.207, "c": 10.521, "alpha": 75.9, "beta": 74.78, "gamma": 81.16}, "sites": [["C", "2i", 0.1066, 0.4385, 0.1857], ["C", "2i", 0.1583, 0.6225, 0.2945], ["C", "2i", 0.1693, 0.7592, 0.4591], ["C", "2i", 0.1862, 0.5728, 0.1769], ["C", "2i", 0.1905, 0.0816, 0.8369], ["C", "2i", 0.1976, 0.1673, 0.9258], ["C", "2i", 0.2087, 0.7531, 0.3217], ["C", "2i", 0.2106, 0.8847, 0.4917], ["C", "2i", 0.243, 0.0581, 0.5983], ["C", "2i", 0.2437, 0.1386, 0.6969], ["C", "2i", 0.259, 0.3122, 0.8774], ["C", "2i", 0.2868, 0.0075, 0.3904], ["C", "2i", 0.2869, 0.641, 0.0467], ["C", "2i", 0.2883, 0.8747, 0.2205], ["C", "2i", 0.3034, 0.287, 0.6471], ["C", "2i", 0.3051, 0.118, 0.4589], ["C", "2i", 0.3097, 0.3709, 0.7412], ["C", "2i", 0.3259, 1.0006, 0.2541], ["C", "2i", 0.3585, 0.347, 0.5057], ["C", "2i", 0.3638, 0.2643, 0.4128], ["H", "2i", 0.0836, 0.5472, 0.3827], ["H", "2i", 0.1074, 0.6671, 0.5364], ["H", "2i", 0.1261, 0.8502, 0.7038], ["H", "2i", 0.1472, 0.9684, 0.8747], ["H", "2i", 0.1571, 0.1236, 0.0335], ["H", "2i", 0.2663, 0.3781, 0.9478], ["H", "2i", 0.3188, 0.8688, 0.1155], ["H", "2i", 0.354, 0.484, 0.7049], ["H", "2i", 0.3863, 0.0933, 0.1766], ["H", "2i", 0.3985, 0.461, 0.473], ["H", "2i", 0.4129, 0.3086, 0.3056], ["N", "2i", 0.0383, 0.3292, 0.1969], ["N", "2i", 0.1878, 0.9177, 0.6161], ["N", "2i", 0.3705, 0.6905, 0.9386]], "relaxed_in": "r²SCAN+rVV10", "starting_structure": "a measured one from the Crystallography Open Database"}, "ground_state": {"method": "r²SCAN+rVV10", "program": "our DFT code", "energy_above_hull_meV_per_atom": 233, "magnetic_order": "none"}, "notes_on_the_results": {"notes": ["The remaining notes are on the crystal's structure and ground state.", "In our tests on crystals of molecules, so narrow a gap in r²SCAN+rVV10 was typically 25 to 40% narrower than HSE06's, which may itself be too narrow."]}, "run_times": {"this_property": ["Our DFT code, r²SCAN+rVV10 single point with Bader charges (68 atoms, 72 k-points): 28 s on 16 vCPUs (AMD EPYC)."]}}